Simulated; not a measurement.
{"material": "amorphous Ti₆₀Nb₂₆Hf₁₄ oxide", "family": "optical oxide films and glasses", "design": {"base": "Ti", "second": "Hf", "second_percent": 14, "third": "Nb", "third_percent": 26, "fourth": null, "fourth_percent": 0}, "nominal_atomic_percent": {"Hf": 4.47, "Nb": 8.31, "O": 68.05, "Ti": 19.17}, "method": "One cell of this glass, which learned potentials quenched from the melt and DFT then relaxed. One cell's values scatter about the glass's. Springs kept the hot anions from pairing. So fast a quench leaves more disorder than a real glass has, and the composition may really crystallise or unmix. VASP then calculated the cells in r²SCAN+rVV10 at one k-point, without spin. A learned potential proposes how the ions follow a strain or a field, and directions in which it slides are pinned. That can leave one cell's modulus a fifth too high. The moduli are Voigt's averages, an upper bound. Neighbours are counted within 1.32 times the cation's usual distance to its three nearest anions, and their means are over the cations. The mean bond length averages each kind of bond's median. The formation energy is from the elements' crystals and molecules, with no correction. The electrons' responses are plain r²SCAN's. The spectrum is of independent electrons on a finer mesh, with the empty bands raised by HSE06's shift. Tauc's line is fitted where α is 30,000 to 200,000 per cm, and no gap is given where it ends well below the cells' lowest transitions. The index is at 633 nm, from ε∞ in a finite field, with that spectrum's dispersion.", "check_against_measurements": {"summary": "Against measurements on dense films and bulk glasses of oxides and oxynitrides, this method's mean error, and its root-mean-square error in a change, were: density 1% low and 5% (45 cases); Young's modulus 18% low and 21% (29 cases); index 1% high and 3% (34 cases); dielectric constant κ 3% low and 37% (76 cases); Tauc gap 13% low and 23% (31 cases, and 1 with no value). Over amorphous materials of all sorts, they were 1% high and 2% for 50 bond lengths, and 1% high and 13% for 53 coordination numbers. No formation energy or thermal conductivity was compared.", "properties": {"density": {"bar": "met", "least_change_taken_as_resolved": "12%"}, "Young's modulus": {"bar": "missed, with an error in a change of 21% (23% among films), against a bar of 11% and 64% for predicting no change", "least_change_taken_as_resolved": "26%"}, "refractive index": {"bar": "missed, with an error in a change of 4.1% among films, against a bar of 3.5% and 19% for predicting no change", "least_change_taken_as_resolved": "7%"}, "dielectric constant κ": {"bar": "missed, with an error in a change of 37% (45% among films), against a bar of 15% and 90% for predicting no change", "least_change_taken_as_resolved": "57%"}, "Tauc gap": {"bar": "missed, with an error in a change of 23%, against a bar of 9% and 39% for predicting no change", "least_change_taken_as_resolved": "26%"}, "mean bond length": {"bar": "missed, with an error in a change of 2.7% among films, against a bar of 2% and 22% for predicting no change", "least_change_taken_as_resolved": "4%"}, "mean coordination number": {"bar": "missed, with an error in a change of 13% (15% among films), against a bar of 10% and 69% for predicting no change", "least_change_taken_as_resolved": "17%"}}}, "atoms_in_the_cell": {"Hf": 4, "Nb": 8, "O": 66, "Ti": 19}, "density_g_per_cm3": 4.773, "youngs_modulus_gpa": 108.058, "mean_coordination": 5.71, "mean_bond_length_angstrom": 1.981, "formation_energy_ev_per_atom": -3.216, "static_dielectric_constant": 26.103, "refractive_index": 2.305, "tauc_gap_ev": 4.205, "bulk_modulus_gpa": 84.792, "shear_modulus_gpa": 41.961, "electronic_dielectric_constant": 5.027, "hse06_gap_between_levels_at_gamma_ev": 4.309, "failures": [], "structure_from_the_learned_potential": {"cubic_cell_side_angstrom": 10.651, "positions_angstrom": {"Hf": [[9.181, 7.726, 0.409], [9.335, 9.783, 3.511], [7.351, 0.917, 1.47], [1.225, 8.031, 8.733]], "Nb": [[1.174, 9.987, 1.105], [4.015, 3.46, 9.518], [1.048, 5.105, 9.985], [10.075, 10.331, 7.276], [3.954, 3.373, 4.254], [6.098, 6.44, 10.237], [5.211, 6.241, 3.435], [3.272, 8.921, 6.103]], "O": [[4.983, 4.194, 2.823], [2.92, 10.346, 4.906], [0.489, 1.117, 7.729], [0.723, 10.121, 3.147], [2.429, 7.619, 4.994], [1.904, 9.781, 9.832], [8.286, 0.217, 7.534], [9.216, 2.955, 5.246], [6.01, 6.337, 8.425], [8.967, 7.793, 4.145], [3.404, 6.373, 2.772], [6.072, 1.055, 7.084], [3.459, 1.93, 3.157], [1.945, 8.193, 1.183], [10.536, 3.751, 0.289], [2.171, 3.995, 8.989], [4.387, 4.359, 7.658], [4.732, 4.815, 10.515], [5.27, 9.498, 5.309], [2.731, 0.061, 1.902], [10.031, 4.675, 8.74], [7.392, 3.258, 2.999], [4.47, 0.195, 10.501], [4.03, 7.247, 6.914], [3.075, 1.656, 8.37], [7.352, 0.34, 10.227], [0.165, 5.395, 5.002], [0.679, 6.715, 2.979], [5.31, 8.087, 3.022], [1.904, 5.207, 0.958], [10.012, 9.213, 1.399], [2.438, 6.67, 9.673], [7.394, 4.822, 10.538], [4.158, 9.687, 7.782], [5.541, 0.397, 2.506], [7.393, 7.78, 10.306], [5.619, 2.555, 8.901], [10.092, 9.004, 8.646], [1.663, 9.21, 7.12], [10.069, 4.064, 2.944], [5.804, 2.347, 1.037], [6.336, 5.911, 1.918], [8.356, 2.601, 8.715], [8.998, 6.322, 1.692], [4.284, 5.249, 5.013], [0.38, 1.022, 0.674], [7.54, 10.402, 4.62], [7.508, 8.517, 6.625], [9.085, 1.012, 2.581], [0.829, 3.682, 6.603], [8.904, 6.213, 6.801], [8.102, 5.36, 4.389], [4.651, 7.418, 0.262], [10.613, 6.867, 10.026], [1.022, 6.465, 7.488], [10.042, 10.007, 5.478], [8.425, 2.611, 0.772], [0.799, 2.143, 3.039], [1.309, 1.689, 5.265], [7.584, 9.566, 2.29], [3.586, 2.627, 6.035], [5.765, 2.704, 4.908], [6.702, 4.148, 6.541], [6.142, 6.711, 5.205], [3.267, 2.526, 0.35], [2.149, 4.17, 4.102]], "Ti": [[1.894, 6.132, 4.086], [9.681, 5.844, 3.297], [7.15, 1.297, 8.725], [4.159, 1.28, 1.314], [6.758, 10.102, 6.231], [1.817, 2.244, 6.971], [5.389, 2.861, 6.824], [10.218, 2.37, 1.681], [10.466, 5.319, 6.967], [1.993, 0.705, 3.726], [8.847, 3.793, 9.961], [6.083, 9.641, 3.469], [6.549, 3.963, 1.625], [5.114, 5.894, 6.775], [0.329, 3.343, 4.557], [2.988, 6.806, 0.85], [3.41, 10.646, 9.065], [7.603, 3.644, 4.873], [7.98, 7.093, 5.551]]}}, "structure_relaxed_by_dft": {"cubic_cell_side_angstrom": 10.599, "positions_angstrom": {"Hf": [[9.185, 7.881, 0.133], [9.29, 9.76, 3.524], [7.299, 0.972, 1.561], [1.345, 8.001, 8.991]], "Nb": [[1.082, 10.049, 1.087], [4.036, 3.378, 9.457], [1.061, 4.992, 9.807], [10.17, 10.188, 7.338], [3.933, 3.388, 4.209], [6.033, 6.438, 10.236], [5.212, 6.229, 3.41], [3.173, 8.874, 6.159]], "O": [[4.987, 4.197, 2.798], [2.885, 10.331, 4.993], [0.494, 1.137, 7.679], [0.711, 10.078, 3.154], [2.329, 7.641, 4.976], [1.924, 9.993, 9.759], [8.33, 0.064, 7.625], [9.187, 3.012, 5.18], [5.918, 6.314, 8.407], [8.988, 7.742, 4.101], [3.39, 6.385, 2.754], [6.106, 1.003, 7.066], [3.394, 1.934, 3.13], [1.707, 8.13, 0.653], [10.472, 3.722, 0.238], [2.14, 3.784, 8.806], [4.403, 4.295, 7.635], [4.762, 4.707, 10.484], [5.246, 9.409, 5.386], [2.705, 10.575, 1.938], [10.024, 4.561, 8.61], [7.334, 3.147, 2.944], [4.575, 0.06, 10.583], [3.937, 7.175, 6.862], [3.199, 1.628, 8.223], [7.387, 0.348, 10.279], [0.155, 5.476, 4.917], [0.731, 6.711, 2.812], [5.284, 8.072, 3.026], [1.913, 5.075, 0.898], [9.906, 9.211, 1.42], [2.518, 6.414, 9.558], [7.372, 4.829, 10.435], [4.036, 9.518, 7.869], [5.499, 0.469, 2.615], [7.3, 7.796, 10.244], [5.629, 2.474, 8.887], [10.087, 8.961, 8.991], [1.512, 9.104, 7.205], [10.015, 4.107, 2.856], [5.729, 2.344, 1.018], [6.308, 5.903, 1.847], [8.356, 2.543, 8.644], [8.987, 6.474, 1.549], [4.254, 5.232, 4.973], [0.34, 1.07, 0.668], [7.525, 10.344, 4.675], [7.552, 8.396, 6.623], [9.048, 1.049, 2.611], [0.878, 3.761, 6.492], [8.799, 6.073, 6.748], [7.989, 5.36, 4.214], [4.519, 7.317, 0.305], [10.576, 6.678, 9.964], [0.967, 6.502, 7.573], [10.012, 9.973, 5.537], [8.339, 2.665, 0.77], [0.765, 2.14, 3.048], [1.313, 1.739, 5.273], [7.514, 9.581, 2.355], [3.577, 2.639, 5.978], [5.728, 2.657, 4.861], [6.664, 4.124, 6.468], [6.101, 6.694, 5.198], [3.21, 2.342, 0.255], [2.128, 4.196, 4.025]], "Ti": [[1.839, 6.144, 4.052], [9.606, 5.968, 3.116], [7.203, 1.207, 8.719], [4.126, 1.207, 1.34], [6.764, 9.984, 6.268], [1.85, 2.315, 6.998], [5.389, 2.8, 6.776], [10.107, 2.502, 1.732], [10.457, 5.353, 6.888], [1.965, 0.726, 3.759], [8.805, 3.786, 9.857], [6.033, 9.627, 3.526], [6.529, 3.935, 1.542], [5.084, 5.862, 6.758], [0.347, 3.374, 4.526], [2.839, 6.71, 0.863], [3.501, 0.056, 9.118], [7.554, 3.651, 4.782], [7.961, 7.01, 5.496]]}}, "run_times": ["melt and quench on the learned potential PET-MAD-S 1.6, 6 runs (97 to 100 atoms): 7,473 to 8,777 s each on 4 vCPUs (AMD EPYC).", "r²SCAN+rVV10 relaxation in VASP, 6 runs (97 to 100 atoms): 359 to 3,126 s each on 16 vCPUs (AMD EPYC, Intel Xeon).", "r²SCAN response to a field in VASP, 4 runs (97 to 100 atoms): 1,277 to 3,351 s each on 16 vCPUs (AMD EPYC, Intel Xeon).", "r²SCAN+rVV10 force constants in VASP, 4 runs (97 to 100 atoms): 609 to 2,626 s each on 16 vCPUs (AMD EPYC, Intel Xeon).", "r²SCAN+rVV10 elastic constants in VASP, 5 runs (97 to 100 atoms): 923 to 1,099 s each on 16 vCPUs (AMD EPYC, Intel Xeon).", "HSE06 levels in VASP, 4 runs (97 to 100 atoms): 223 to 320 s each on 16 vCPUs (AMD EPYC, Intel Xeon).", "r²SCAN optical spectrum in VASP, 4 runs (97 to 100 atoms): 583 to 724 s each on 16 vCPUs (AMD EPYC, Intel Xeon).", "r²SCAN+rVV10 elastic constants in VASP, with no result: 1,187 s on 16 vCPUs (Intel Xeon)."]}